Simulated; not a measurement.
{"formula": "ScHfAl2", "space_group": "P4/mmm", "property": "magnetic ground state among collinear orders", "method": {"name": "r²SCAN", "program": "dft", "known_error": "On metals with no moment on V to Ni or in an f shell in our tests, it told rightly whether a magnet has a net moment or is an antiferromagnet in 4 of 7, gave moments to 7 of 18 that have no magnetic order, and made weak magnets' moments several times too large. Its competing phases and elements may have used any of our builds. Put on one zero, their energies agreed within 0.13 meV per atom in nine of ten, but about one magnetic run in fifty ended in another state."}, "notes": ["The moments are spins alone, and a site's is that within a sphere whose radius is about 0.4 of its atom's shortest bond.", "The values with spin–orbit coupling rest on a further run, with no atom moved and the spins started along c. All the others leave it out."], "caution": "Some of these results are doubtful; see the notes after them.", "structure": {"cell": {"a": 4.259, "c": 4.184}, "sites": [["Sc", "1a", 0, 0, 0], ["Hf", "1c", 0.5, 0.5, 0], ["Al", "2e", 0, 0.5, 0.5]], "relaxed_in": "r²SCAN", "starting_structure": "a calculated one from the Alexandria database"}, "values": {"magnetic_order": "antiferromagnetic", "kind_of_order_is_decided_in_this_method": true, "net_moment_μB_per_formula_unit": 0.0, "site_moments_μB": {"Sc": [0.37, -0.37], "Hf": [0.4, -0.4]}, "with_spin_orbit": {"sizes_of_spin_moments_μB": {"Sc": 0.38, "Hf": 0.41}}, "without_it_on_the_same_k_points": {"sizes_of_spin_moments_μB": {"Sc": 0.38, "Hf": 0.41}}, "list_of_orders": [{"order": "the ground state's order (spins opposed in none of the Hf–Sc pairs at 3.01 Å, all of the Sc–Sc pairs at 4.18 Å and none of the Hf–Hf pairs at 4.26 Å)", "energy_meV_per_magnetic_atom": -5.8}, {"order": "parallel spins", "energy_meV_per_magnetic_atom": 0}, {"order": "spins opposed in all of the Hf–Hf pairs at 4.26 Å (no moment on Sc)", "energy_meV_per_magnetic_atom": 5.4}]}, "ground_state": {"method": "r²SCAN", "program": "dft", "energy_above_hull_meV_per_atom": 86}, "notes_on_the_results": {"notes": ["By their coarse meshes of k-points, the list's energies can be several meV off.", "Spins are parallel out to 3.01 Å, and opposed in all of the Hf–Hf pairs at 4.18 Å and in all of the Sc–Sc pairs at 4.18 Å. The spins form alternating (001) layers, 4.2 Å apart. DFT often gives a metal weak moments that the real one lacks, so this one's may not be real.", "This is the lowest state found from 12 collinear starts. The list's distances and energies, per Sc or Hf atom, are from rougher runs with fewer k-points, on the structure relaxed from parallel spins. With the full k-points, and relaxed only where that promised a gain, this state lies 5.7 meV per Sc or Hf atom below parallel spins. Relaxing this order promised next to no gain, so its structure is the one to which the parallel start relaxed. The list leaves out further states, from +6.5 up."]}}